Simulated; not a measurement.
{"formula": "SrNb2O6", "space_group": "P-31m", "property": "point defect", "of": {"defect": "O vacancy"}, "method": {"name": "r²SCAN supercell at one k-point, searched from several starting structures in PBEsol, corrected for its size, and set against HSE06's band edges", "program": "VASP 6.6.1, with our DFT code for the band edges and the permittivity, and pydefect 0.10.1 for the correction", "known_error": "Seven anion vacancies' levels were 0.6 eV from measured ones on average; formation energies were 0.5 eV off for Schottky and Frenkel pairs, nearly all in halides, and a like calculation of neutral oxygen vacancies was 0.8 eV off."}, "notes": ["Charges from +2 to −4 were calculated, in a supercell of 72 atoms whose images lie 10.6 Å apart. There, at one mean-value k-point, away from Γ, VASP relaxed 16 defect structures with PBEsol, and then, with r²SCAN, the best at each charge that the defect held. A relaxation stops, often at its first step in the second functional, once it is predicted to gain under 4 meV more in the first or 8 meV in the second, and that gain is counted. One that runs out of steps may have up to 50 meV left. The size correction (after Kumagai and Oba) uses a static permittivity of 9 to 30 by axis.", "The remaining notes are on the crystal's structure and ground state.", "In a wide-gap oxide of Ti, V, Nb, Ta, Mo or W, the gap in r²SCAN is typically 0 to 15% below the measured edge of absorption, by our tests."], "caution": "Some of these results are doubtful; see the notes after them.", "structure": {"cell": {"a": 5.314, "c": 5.299}, "sites": [["Sr", "1a", 0, 0, 0], ["Nb", "2d", "1/3", "2/3", 0.5], ["O", "6k", 0.3817, 0, 0.293]], "relaxed_in": "r²SCAN", "starting_structure": "a calculated one from the Alexandria database"}, "values": {"stable_charges": null, "transition_levels": null, "formation_energy_with_fermi_level_at_valence_band_top_eV": null, "formation_energy_with_fermi_level_in_mid_gap_eV": null}, "ground_state": {"method": "r²SCAN", "program": "our DFT code", "energy_above_hull_meV_per_atom": 34, "magnetic_order": "none"}, "notes_on_the_results": {"notes": ["The band edges are HSE06's, by our DFT code, 5.3 eV apart. Aligned by the mean electrostatic potential, HSE06's valence-band top lies 0.72 eV below r²SCAN's, and its conduction-band bottom 0.41 eV above r²SCAN's, whose gap is 4.17 eV with the supercell's settings. Unless it is said below, a deep level stays put while those edges move, so its depth changes by that edge's shift.", "The defect's levels aren't settled, since the perfect crystal itself gains by the distortion that the defect sets off.", "What follows is what came out all the same, and none of it is settled. Started from the distortion around one of the defect's states, the perfect supercell falls by 0.59 eV in PBEsol, and each state's energy may hold a gain of that kind. As the Fermi level rises through the gap, the defect's charge goes from +2 to +1, then 0, then −2, then −3, then −4. (+2/+1) lies 3.46 eV above the valence-band top and 1.84 eV below the conduction-band bottom. (+1/0) lies 3.76 eV above the valence-band top and 1.54 eV below the conduction-band bottom. (0/−2) lies 4.14 eV above the valence-band top and 1.15 eV below the conduction-band bottom. It takes more than one electron at once (negative U), and there the charge −1 lies 0.40 eV higher. (−2/−3) lies 4.15 eV above the valence-band top and 1.14 eV below the conduction-band bottom. (−3/−4) lies 4.40 eV above the valence-band top and 0.89 eV below the conduction-band bottom.", "At a charge of +2, its 2 nearest Nb (at first 1.99 Å away) move about 0.4 Å outwards. At a charge of +1, with one unpaired electron and 80% of the atoms' spin on two Nb, its 2 nearest Nb (at first 1.99 Å away) move about 0.4 Å outwards. At a charge of 0, its 2 nearest Nb (at first 1.99 Å away) move about 0.05 Å outwards. At a charge of −2, its 2 nearest Nb (at first 1.99 Å away) move by up to 0.2 Å outwards and 0.1 Å inwards. At a charge of −3, with one unpaired electron and 64% of the atoms' spin on one Nb, its 2 nearest Nb (at first 1.99 Å away) move about 0.1 Å outwards.", "Formation energy, not settled: −0.46 eV with the Fermi level in mid-gap (−5.75 eV at the valence-band top and −2.88 eV at the conduction-band bottom), under the conditions of growth that favour the defect most, with a chemical potential, counted from the element at 0 K, of −3.70 eV for O, in equilibrium with solid SrNb₄O₁₁ (structure by analogy), solid Sr₂Nb₂O₇ from the Materials Project and solid SrNb₈O₁₄ from the Materials Project. Under the conditions that favour it least, it costs 2.60 eV more. Where the energy is below zero, the defect would form until it had moved the Fermi level. These energies put the crystal 2 meV per atom above its competing phases of other formulas, which is within the functional's error, so it is taken as level with them, which narrows the chemical potentials' range or fixes them.", "At a charge of +1 the defect can capture a hole from the valence-band top, which frees 3.46 eV. Its luminescence isn't settled, since its levels aren't, so these numbers are only for information. The atoms then move, by 7.0 amu^½ Å in mass-weighted distance, and give 0.98 eV to phonons, so the emission peaks at 2.48 eV. Of that relaxation, 0.40 eV is the correction for the cell's size, mostly for the ions' polarisation beyond it. The motion and its forces are only those within the cell. By the forces that set off that motion, the phonons' mean energy is 77 meV, and so the Huang–Rhys factor is 13. That makes the band 0.65 eV wide at half its height in the cold, and 0.68 eV at 300 K. The two states' parabolas cross 1.6 eV up, which is the classical barrier to capture without light. Any error in HSE06's gap passes into these energies.", "At a charge of −3 or −4 the defect has more electrons than its kind usually holds. The extra electrons may be trapped on the host's atoms beside it, and no run shows whether they would be lower if trapped far away.", "The remaining notes are on the crystal's structure and ground state.", "The crystal lies 34 meV per atom above another structure of this formula, a measured one (COD 1530911) in space group P2_1/c."]}, "run_times": {"this_property": ["Our DFT code, r²SCAN single point (9 atoms, 81 k-points): 5 s on 4 vCPUs (AMD EPYC).", "Our DFT code, HSE06 single point with band energies (9 atoms, 4×4×4 k-mesh, bands at 2 k-points): 21 s on 16 vCPUs (AMD EPYC).", "Our DFT code, r²SCAN single point with band energies (9 atoms, 150 k-points, bands at 4 k-points): 7 s on 4 vCPUs (AMD EPYC).", "Our DFT code, r²SCAN DFPT Γ-point phonons, permittivity and Born charges with their ground state (9 atoms, 81 k-points, further k-points of its own for the field's response): 15 s on 16 vCPUs (AMD EPYC).", "pydefect, finite-size charge corrections, 22 runs: 2 to 4 s each on 4 vCPUs, summing to 58 s.", "Its runs, timed or not, include those on the perfect crystal, and any on an element, but not those behind its hull of competing phases."]}}